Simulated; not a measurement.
{"formula": "LiHoSe2", "space_group": "R-3m", "property": "elastic stiffness", "method": {"name": "r²SCAN, from the stresses under strains of about 1% with the atoms relaxed, at 0 K", "program": "our DFT code", "known_error": "In our tests of r²SCAN on semiconductors and insulators without moments, the bulk modulus was typically 6% from the measured one (167 crystals), and the shear modulus 4%, mostly too high (57)."}, "notes": ["The constants are the independent ones, in Voigt's notation, with x along a and y in the plane of a and b.", "The first three moduli are a polycrystal's, as Hill's means of Reuss's and Voigt's bounds, and they give the sound speeds and the Debye temperature. The hydrostatic bulk modulus is a single crystal's, in the limit of zero pressure. The minimum conductivity is Cahill's estimate of what vibrations alone would carry in the same solid fully disordered, at high temperature, and isn't the crystal's.", "An elastically stable crystal can still have unstable vibrations.", "With 4f held in the core, any softening from those electrons' order or their response to a strain is left out. In our tests on 19 such crystals of trivalent lanthanides, eight of them elements, the bulk modulus was typically 4% from the measured one.", "The remaining notes are on the crystal's structure and ground state.", "Ho is calculated as trivalent, with its 4f electrons held in the core, so their moment and levels are left out. Its PAW file is pslibrary's, regenerated with an added f projector that was set by agreement with VASP.", "The gap in r²SCAN is typically 20 to 30% too narrow, by our tests."], "caution": "The crystal's structure or ground state is in some doubt; see the notes after the results.", "values": {"bulk_modulus_GPa": 45.2, "shear_modulus_GPa": 28.0, "young_modulus_GPa": 69.6, "poisson_ratio": 0.24, "elastically_stable": true, "elastic_constants_GPa": {"C11": 104, "C12": 27.6, "C13": 20.4, "C33": 70.9, "C44": 19.5, "C14": -3.1}, "density_g_per_cm3": 5.99, "hydrostatic_bulk_modulus_GPa": 44.3, "bulk_modulus_bounds_GPa": [44.3, 46.2], "shear_modulus_bounds_GPa": [26.5, 29.5], "universal_anisotropy_index": 0.62, "bulk_over_shear_modulus": 1.62, "young_moduli_along_x_y_z_GPa": [92.7, 92.7, 64.6], "linear_compressibilities_along_x_y_z_per_TPa": [5.94, 5.94, 10.7], "longitudinal_sound_speed_km_per_s": 3.71, "transverse_sound_speed_km_per_s": 2.16, "mean_sound_speed_km_per_s": 2.4, "debye_temperature_K": 252, "minimum_lattice_thermal_conductivity_W_per_m_K": 0.56}, "structure": {"cell": {"a": 4.036, "c": 19.444}, "sites": [["Li", "3a", 0, 0, 0], ["Ho", "3b", 0, 0, 0.5], ["Se", "6c", 0, 0, 0.2501]], "relaxed_in": "r²SCAN", "starting_structure": "a calculated one from the Materials Project"}, "ground_state": {"method": "r²SCAN", "program": "our DFT code", "energy_above_hull_meV_per_atom": 0, "magnetic_order_without_4f_moments": "none"}, "notes_on_the_results": {"notes": ["The remaining notes are on the crystal's structure and ground state.", "Learned potentials relaxed some other structures of this formula and put them higher, and DFT didn't calculate them, so one may still be lower."]}, "run_times": {"this_property": ["Our DFT code, r²SCAN relaxation in a fixed cell for the elastic constants, 5 runs (4 atoms, 196 k-points): from 8 s (1 step) to 18 s (3 steps) on 4 vCPUs (AMD EPYC), summing to 67 s."]}}